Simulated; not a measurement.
{"formula": "BaTiO3", "space_group": "P4mm", "property": "a dopant's or impurity's charge states, levels and formation energy", "of": {"defect": "Bi on Ba's site"}, "series": ["Guests on Ba's site in BaTiO3 (P4mm)", "Bi on Ba's site in different crystals"], "results": {"r²SCAN": {"method": {"name": "r²SCAN supercell at one k-point, searched from several starting structures in PBEsol, corrected for its size, and set against HSE06's band edges, with the energies of the states that are stable or nearly so from a larger supercell of 130 atoms", "program": "VASP 6.6.1 for the supercells and the alignment of the band edges, and our DFT code for the host's permittivities, gap in HSE06 and competing phases, with our own scripts for the search, the relaxations and the size correction", "known_error": "As it's run here, against 16 measured levels of s and p elements on a site (12 in Si or Ge), this method was 0.09 eV off on average, or 7% of the gap (34% at worst), where guessing mid-gap is 31% off. That passed our mark. It gave no value for 2 more. The tests of the method as it's run here weren't blind: the calculation, and our rules for which values count, were refined after results on those cases had been seen, though nothing was fitted to them. Formation energies were checked only for 8 interstitial 3d metals in Si, and were 0.43 eV (16%) from measured ones on average, and mostly too low.", "formation_energies": "They are VASP's, all raised by 0.13 eV, which is our DFT code's difference from it on single points at a charge of +1, each with its own elements. That is because VASP's PAW files here are lighter."}, "values": {"host_band_gap_in_HSE06_eV": 3.31, "stable_charges": [1, 0], "further_charges_may_be_stable": true, "transition_levels": [{"charges": "+1/0", "rests_on": "a hydrogen-like model with r²SCAN's band mass", "above_valence_band_eV": 3.31, "below_conduction_band_eV": 0.0, "kind": "shallow donor"}], "formation_energy_with_fermi_level_at_valence_band_top_eV": {"+1": -2.5, "0": 0.81}, "formation_energy_with_fermi_level_in_mid_gap_eV": -0.85, "growth_for_these_energies": {"favours_the_defect": "most", "chemical_potentials_from_elements_at_0_K_eV": {"Bi": 0.0, "Ba": -4.69}, "in_equilibrium_with": ["elemental Bi", "solid Bi₄Ti₃O₁₂ from the Materials Project", "solid Ba₄Ti₁₃O₃₀ from the Materials Project"]}}, "bader_charges": {"method": "Bader's partition of r²SCAN's density in our DFT code, on VASP's structures and spins, in units of e. They are usually much smaller than formal charges.", "by_the_cell's_charge": {"+1": {"guest": 1.96, "atom_that_it_replaces": 1.57, "nearest_neighbours": [{"element": "O", "count": 4, "mean_charge": -1.31, "in_the_perfect_crystal": -1.3}]}}}, "second_code": {"method": "Our DFT code repeated the stable states in r²SCAN as single points on VASP's structures and spins, with its own PAW files and its own energies of the elements. It then searched each for a lower electronic state, with the spin free and the atoms held. The structures, the band edges, any change in a larger supercell and any hydrogen-like estimate are taken from the first calculation, so those aren't checked.", "formation_energy_from_the_elements_in_mid_gap": {"VASP_eV": 3.71, "dft_eV": 3.85, "difference_as_percent": 3.5}, "search_by_charge": {"+1": "It found no state more than 0.05 eV lower."}}}, "HSE06": {"method": {"name": "HSE06 supercell at one k-point, with the atoms relaxed from where r²SCAN left them after a search in PBEsol, and corrected for its size, with r²SCAN's changes of energy in a larger supercell of 130 atoms", "program": "Our DFT code, after the semilocal runs in VASP 6.6.1, with our own scripts for the search, the relaxations and the size correction", "known_error": "As it's run here, against 18 measured levels of s and p elements on a site (13 in Si or Ge), this method was 0.08 eV off on average, or 9% of the gap (36% at worst), and mostly too high, where guessing mid-gap is 32% off. That passed our mark. The tests of the method as it's run here weren't blind: the calculation, and our rules for which values count, were refined after results on those cases had been seen, though nothing was fitted to them."}, "values": {"host_band_gap_eV": 3.35, "stable_charges": [1, 0], "further_charges_may_be_stable": true, "transition_levels": [{"charges": "+1/0", "rests_on": "a hydrogen-like model with r²SCAN's band mass", "above_valence_band_eV": 3.35, "below_conduction_band_eV": 0.0, "kind": "shallow donor"}]}}, "DD-RSH-CAM": {"method": {"name": "DD-RSH-CAM supercell at one k-point, with the atoms relaxed from where r²SCAN left them after a search in PBEsol, and corrected for its size, with r²SCAN's changes of energy in a larger supercell of 130 atoms", "program": "Our DFT code, after the semilocal runs in VASP 6.6.1, with our own scripts for the search, the relaxations and the size correction", "known_error": "As it's run here, against 16 measured levels of s and p elements on a site (13 in Si or Ge), this method was 0.10 eV off on average, or 10% of the gap (42% at worst), and mostly too high, where guessing mid-gap is 31% off. That passed our mark. It gave no value for 2 more. The tests of the method as it's run here weren't blind: the calculation, and our rules for which values count, were refined after results on those cases had been seen, though nothing was fitted to them."}, "values": {"host_band_gap_eV": 4.31, "stable_charges": [1, 0], "further_charges_may_be_stable": true, "transition_levels": [{"charges": "+1/0", "rests_on": "a hydrogen-like model with r²SCAN's band mass", "above_valence_band_eV": 4.31, "below_conduction_band_eV": 0.0, "kind": "shallow donor"}]}}}, "agreement": "The functionals r²SCAN, HSE06 and DD-RSH-CAM agree that this defect can turn positive (a donor level), and that it is stable at a charge of +1 and 0. A level counts here however deep it is, and needn't dope the crystal. Further charges may be stable in each. The one level that can be compared is (+1/0): r²SCAN, HSE06 and DD-RSH-CAM make it shallow by the same hydrogen-like model, and differ by under 1% of the gap. These results aren't independent: the hybrids start from r²SCAN's structures and spins, or from each other's, and try no other charge, and r²SCAN takes HSE06's band edges.", "formation_energy_from_the_elements_in_mid_gap": {"about": "The guest comes from its element at 0 K, and any atom that it replaces returns to its own, so no compound limits their chemical potentials. The Fermi level is in the middle of HSE06's gap, and each method has its own lowest charge there. The elements have r²SCAN's structures and magnetic orders in each method, but for weak moments and moves worth under 0.05 eV, and any change that r²SCAN found in a larger supercell is added in each. Unless it's noted otherwise, the r²SCAN and rev-vdW-DF2 values are VASP's, shifted by our DFT code's difference from it on single points in r²SCAN. The HSE06 value comes from the same code and supercells as its levels, with no dispersion forces. The rev-vdW-DF2 value comes from single points in VASP on r²SCAN's structures and spins, at each charge within 0.5 eV of the lowest in r²SCAN. HSE06's and rev-vdW-DF2's formation energies haven't been checked against measurements.", "r²SCAN": {"program": "VASP, shifted towards our DFT code", "charge": 1, "energy_eV": 3.85}, "HSE06": {"program": "our DFT code", "charge": 1, "energy_eV": 3.71, "by_charge_with_fermi_level_at_valence_band_top_eV": {"+1": 2.04}}, "rev-vdW-DF2": {"program": "VASP, shifted towards our DFT code", "charge": 1, "energy_eV": 3.8}, "agreement": {"on_the_sign": "they agree", "spread_eV": 0.14, "spread_as_percent_of_the_mean_size": 4}}, "explaining_quantities": {"about": "These are for the first supercell, and the charges that came out stable, except those whose energy is only an estimate. Each functional relaxes from the last one's structure, and stops once it's predicted to gain under 8 meV more (16 in r²SCAN, after its first step), so distances may be a few hundredths of an Å off its own minimum, or still the last one's. One k-point can split bonds that should be equal, by as much as 6% for a soft centre in a narrow gap, and so a splitting of that size doesn't show a real distortion. A guest's move off its site may be false too. Orbitals are Kohn–Sham ones at the supercell's one k-point, which misses the band edges, and count from that functional's own valence-band top with no correction for the cell's charge, so they aren't transition levels. The nearest atoms needn't all be bonded.", "host_band_edges_on_r²SCAN's_structure_with_the_mean_potentials_aligned": {"r²SCAN": {"valence_band_top_eV": 0.0, "conduction_band_bottom_eV": 2.18}, "HSE06": {"valence_band_top_eV": -0.72, "conduction_band_bottom_eV": 2.58}}, "r²SCAN": {"moments_and_shares": "within VASP's atomic spheres", "nearest_atoms_of_the_replaced_atom_Å": {"O": [2.8, 2.8, 2.81, 2.81, 2.81, 2.81, 2.81, 2.81, 2.91, 2.91, 2.92, 2.92]}, "by_charge": {"+1": {"nearest_atoms_Å": {"O": [2.26, 2.29, 2.3, 2.31, 2.81, 2.85, 2.87, 2.9], "Ti": [3.27, 3.29, 3.29, 3.29]}, "guest_off_its_site_Å": 0.57, "largest_move_of_a_host_atom_Å": 0.16, "the_cell's_moment_μB": 0, "highest_filled_orbital": {"eV": -0.34, "percent_on_the_guest": 0}, "lowest_empty_orbital": {"eV": 2.55, "percent_on_the_guest": 0}}}}, "HSE06": {"moments_and_shares": "Hirshfeld's and Voronoi's, in our DFT code", "nearest_atoms_of_the_replaced_atom_Å": {"O": [2.78, 2.79, 2.79, 2.79, 2.81, 2.81, 2.82, 2.82, 2.93, 2.93, 2.93, 2.94]}, "by_charge": {"+1": {"nearest_atoms_Å": {"O": [2.23, 2.25, 2.26, 2.27, 2.89, 2.92, 2.92, 2.94], "Ti": [3.27, 3.28, 3.28, 3.3]}, "guest_off_its_site_Å": 0.61, "largest_move_of_a_host_atom_Å": 0.16, "the_cell's_moment_μB": 0, "highest_filled_orbital": {"eV": -0.37, "percent_on_the_guest": 0}, "lowest_empty_orbital": {"eV": 3.8, "percent_on_the_guest": 0}}}}, "DD-RSH-CAM": {"moments_and_shares": "Hirshfeld's and Voronoi's, in our DFT code", "nearest_atoms_of_the_replaced_atom_Å": {"O": [2.78, 2.79, 2.79, 2.79, 2.81, 2.81, 2.82, 2.82, 2.93, 2.93, 2.93, 2.94]}, "by_charge": {"+1": {"nearest_atoms_Å": {"O": [2.22, 2.24, 2.25, 2.26, 2.89, 2.92, 2.92, 2.95], "Ti": [3.27, 3.27, 3.28, 3.29]}, "guest_off_its_site_Å": 0.61, "largest_move_of_a_host_atom_Å": 0.16, "the_cell's_moment_μB": 0, "highest_filled_orbital": {"eV": -0.38, "percent_on_the_guest": 0}, "lowest_empty_orbital": {"eV": 4.78, "percent_on_the_guest": 0}}}}}, "structure": {"host": {"relaxed_in": "r²SCAN", "relaxed_by": "our DFT code", "cell": {"a": 3.972, "c": 4.113}, "sites": [["Ba", "1a", 0, 0, 0], ["Ti", "1b", 0.5, 0.5, 0.4818], ["O", "1b", 0.5, 0.5, 0.0394], ["O", "2c", 0.5, 0, 0.5223]], "starting_structure": "a measured one from the Crystallography Open Database"}, "defect_in_r²SCAN": {"supercell_vectors_Å": [[-3.972, -7.944, -4.113], [3.972, -7.944, 4.113], [-7.944, 3.972, 4.113]], "the_16_nearest_atoms_from_the_guest_by_charge_Å": {"+1": [["O", -1.83, 0.01, -1.31], ["O", 0.04, -1.87, -1.32], ["O", 0.04, 1.89, -1.31], ["O", 1.9, 0.01, -1.3], ["O", -1.92, -1.94, 0.7], ["O", -1.93, 1.98, 0.7], ["O", 1.99, -1.95, 0.71], ["O", 2.0, 1.98, 0.71], ["Ti", -2.02, -2.04, -1.56], ["Ti", -2.03, 2.06, -1.56], ["Ti", 2.07, -2.03, -1.56], ["Ti", 2.05, 2.05, -1.55], ["O", -1.96, 0.02, 2.73], ["O", 0.05, -1.99, 2.73], ["O", 0.05, 2.01, 2.72], ["O", 2.04, 0.01, 2.73]]}}}, "notes": {"on all the methods": ["By its imaginary polar vibration the perfect crystal would distort at 0 K, and these numbers are for the undistorted form.", "Charges from +3 to +1 were calculated, in a supercell of 60 atoms whose images lie 9.8 Å apart. There, at one mean-value k-point, away from Γ, VASP relaxed 18 defect structures with PBEsol, and then, with r²SCAN, the best at each charge that the defect held. A relaxation stops, often at its first step in the second functional, once it is predicted to gain under 4 meV more in the first or 8 meV in the second (16 after its first step), and that gain is counted. One that runs out of steps may have up to 50 meV left. The size correction (after Kumagai and Oba) uses a static permittivity taken as 21 to over 200 by axis. In our DFT code's perturbation theory with r²SCAN a polar vibration is imaginary, at 130i cm⁻¹, so the crystal has no static permittivity of its own, and that vibration is taken as real and very soft. Of the structures in PBEsol, 4 began from random distortions, at a charge of +1. Where PBEsol left other forms near the best there, the lowest few were relaxed in r²SCAN too. That stage found no clearly lower state that is counted.", "Spin–orbit coupling is left out, and could move a level in the 6p shell of Bi by half an eV or more, though hardly one in its 6s shell. No run was made at a charge of 0, so a deeper state there isn't ruled out. No run was made at a negative charge, since the search stops where PBEsol shows no level of the defect's own for more electrons, so such a state isn't ruled out.", "Only the nearest neighbours are listed, so longer bonds may be left out.", "Every value leaves out spin–orbit coupling, which in r²SCAN hardly changes the host's gap.", "The host was relaxed with its symmetry kept. On a coarser k-mesh that both codes took, VASP's gap with the supercell's PAW files differs from our DFT code's in HSE06 by −0.095 eV (−2.9%), and in DD-RSH-CAM by −0.104 eV (−2.4%). The conduction-band bottom is set by our DFT code's gap, so depths below it from VASP's cells would change by as much against VASP's own.", "DD-RSH-CAM's share of exact exchange comes from the electronic permittivity in r²SCAN, and wasn't made self-consistent. Fitted to the screening in the random-phase approximation on r²SCAN's bands, its inverse range is 1.45 Å⁻¹.", "The search can still miss a lower structure. In 91 settled defects of a random sample, twelve further random starting structures at each charge that they held lowered the least energy at some Fermi level by over 0.1 eV in 11, in r²SCAN's first supercell. The median of those falls was 0.4 eV (17% of the gap), and the largest 1.9 eV. Counting unstable charges too, 27 of 424 states fell by over 0.1 eV. This record's values include no such further random structures.", "To scale any error here, 0.1 eV is 3% of this crystal's gap in HSE06. The tests and other runs of ours that the methods' notes cite mostly used earlier builds of the programs."], "on r²SCAN": ["Aligned by the mean electrostatic potential, HSE06's valence-band top lies 0.73 eV below r²SCAN's, and its conduction-band bottom 0.40 eV above r²SCAN's, whose gap is 2.18 eV with the supercell's settings. Unless it is said below, a deep level stays put while those edges move, so its depth changes by that edge's shift.", "With r²SCAN, VASP also relaxed the states that are stable or nearly so in a larger supercell, of 130 atoms whose images lie 12.6 Å apart, and corrected them likewise. That changed their energies by −0.06 eV at +1. The results include those changes, while the structures are the first cell's. Any other charge takes the change of the nearest one that was repeated. Counting from the valence-band top, the first cell alone gave (+1/0) shallow, under 0.01 eV from the conduction-band bottom by a hydrogen-like model.", "The level (+1/0) is shallow: no supercell had that charge, and a hydrogen-like model with a calculated band mass of 0.67 free-electron masses binds it by under 0.01 eV.", "At a charge of +1, it has 8 O at 2.26 to 2.90 Å, where Ba had 12 O at 2.79 to 2.93 Å (of which 4 O are now 3.36 to 3.40 Å away), and lies 0.6 Å off the site.", "O₂ is taken as no richer than at 1000 K and 1 bar, and all else is at 0 K. With the Fermi level less than 2.50 eV above the valence-band top its energy is below zero, so it would form until it had pushed the Fermi level back.", "In such a compound of Ti, HSE06's gap may be too wide as well as too narrow, and the levels' depths err with it. The edges' error also passes into the formation energies of charged states, and of those with a shallow or localised carrier.", "The chemical potentials rest on energies at 0 K in r²SCAN, by our DFT code, of the elements, the host and any competing phases, each relaxed within its symmetry and searched for lower magnetic states in small cells. Those phases were picked from lists of known and predicted crystals by earlier calculations and learned potentials' estimates, so one may have been missed. Unmeasured cells that seem to be only the host with a little of the guest weren't counted."], "on HSE06": ["Our DFT code then relaxed the perfect cell and one of the defect's structures in HSE06, on the same lattice. The perfect cell's atoms moved by up to 0.03 Å, which gained 0.16 eV, and the defect's structures were given the same moves beforehand. The valence-band top and the gap of 3.35 eV are HSE06's by our DFT code for the crystal's own cell, whose atoms were relaxed likewise, but on a k-mesh and with its symmetry kept. That widened the gap by 0.04 eV.", "At each structure's end our DFT code searched for a lower electronic state, with the net spin free. The atoms were held in that search, so it can miss a state that is lower only once they have moved. For the states that count it found none more than 0.03 eV lower.", "With r²SCAN, VASP also relaxed the states that are stable or nearly so in a larger supercell, of 130 atoms whose images lie 12.6 Å apart, and corrected them likewise. That changed their energies by −0.06 eV at +1. HSE06 wasn't run in that cell, and its energies at those charges are given the same changes. Any other charge takes the change of the nearest one that was repeated.", "As the Fermi level rises through the gap, the defect's charge goes from +1 to 0. (+1/0) is shallow: no supercell had that charge, and a hydrogen-like model with a calculated band mass of 0.67 free-electron masses binds it by under 0.01 eV. No negative state was found to be stable in the gap.", "Counting from the valence-band top, the study from r²SCAN's energies, in HSE06's gap of 3.31 eV on r²SCAN's structure, has (+1/0) shallow, under 0.01 eV from the conduction-band bottom by a hydrogen-like model.", "At a charge of +1, it has 8 O at 2.23 to 2.94 Å, where Ba had 12 O at 2.78 to 2.94 Å (of which 4 O are now 3.44 Å away), and lies 0.6 Å off the site.", "The defect's own relaxation in HSE06 gained 0.05 eV at +1.", "A shallow level's depth isn't the hybrid's own, since the model takes the mass and permittivity that the study in r²SCAN used. In such a compound of Ti, HSE06's gap may be too wide as well as too narrow, and the levels' depths err with it."], "on DD-RSH-CAM": ["Our DFT code then relaxed the perfect cell and one of the defect's structures in DD-RSH-CAM, on the same lattice. The perfect cell's atoms moved by up to 0.04 Å, which gained 0.24 eV, and the defect's structures were given the same moves beforehand. The valence-band top and the gap of 4.31 eV are DD-RSH-CAM's by our DFT code for the crystal's own cell, whose atoms were relaxed likewise, but on a k-mesh and with its symmetry kept. That widened the gap by 0.05 eV. DD-RSH-CAM's share of exact exchange falls from 100% at short range to 18% at long range, which is the inverse of the crystal's electronic permittivity, and is half way between at 0.3 Å. Where a band edge is made of d levels whose shell isn't full, DD-RSH-CAM's gap can be far too wide: by 1 to 3 eV in the monoxides from MnO to NiO (Liu et al., 2020, J. Phys.: Condens. Matter 32, 015502). In our tests it is 0.7 eV too wide in TiO₂, whose shell is empty, and in LiCoO₂, whose cobalt has no moment, it is 6.5 eV where HSE06 gives 4.2.", "At each structure's end our DFT code searched for a lower electronic state, with the net spin free. The atoms were held in that search, so it can miss a state that is lower only once they have moved. For the states that count it found none more than 0.03 eV lower.", "With r²SCAN, VASP also relaxed the states that are stable or nearly so in a larger supercell, of 130 atoms whose images lie 12.6 Å apart, and corrected them likewise. That changed their energies by −0.06 eV at +1. DD-RSH-CAM wasn't run in that cell, and its energies at those charges are given the same changes. Any other charge takes the change of the nearest one that was repeated.", "As the Fermi level rises through the gap, the defect's charge goes from +1 to 0. (+1/0) is shallow: no supercell had that charge, and a hydrogen-like model with a calculated band mass of 0.67 free-electron masses binds it by under 0.01 eV. No negative state was found to be stable in the gap.", "Counting from the valence-band top, the study from r²SCAN's energies, in HSE06's gap of 3.3 eV, has (+1/0) shallow, under 0.01 eV from the conduction-band bottom by a hydrogen-like model.", "At a charge of +1, it has 8 O at 2.22 to 2.95 Å, where Ba had 12 O at 2.77 to 2.95 Å (of which 4 O are now 3.43 to 3.46 Å away), and lies 0.6 Å off the site.", "The defect's own relaxation in DD-RSH-CAM gained 0.07 eV at +1.", "A shallow level's depth isn't the hybrid's own, since the model takes the mass and permittivity that the study in r²SCAN used."]}, "run_times": ["HSE06 single point, with a search for lower states, in our DFT code (60 atoms): 219 s on 8 vCPUs (AMD EPYC).", "HSE06 relaxation, with a search for lower states, in our DFT code, 2 runs (60 atoms): 163 to 383 s each on 8 vCPUs (AMD EPYC, Intel Xeon).", "HSE06 band edges of the host in our DFT code (5 atoms): 8 s on 16 vCPUs (AMD EPYC).", "HSE06 relaxation of the host's own cell in our DFT code (5 atoms): 14 s on 8 vCPUs (AMD EPYC).", "HSE06 band edges of the host in our DFT code (5 atoms): 40 s on 8 vCPUs (Intel Xeon).", "DD-RSH-CAM single point, with a search for lower states, in our DFT code (60 atoms): 339 s on 8 vCPUs (AMD EPYC).", "DD-RSH-CAM relaxation, with a search for lower states, in our DFT code, 2 runs (60 atoms): 299 to 1,030 s each on 8 vCPUs (AMD EPYC).", "DD-RSH-CAM band edges of the host in our DFT code (5 atoms): 9 s on 16 vCPUs (AMD EPYC).", "DD-RSH-CAM relaxation of the host's own cell in our DFT code (5 atoms): 21 s on 8 vCPUs (AMD EPYC).", "DD-RSH-CAM band edges of the host in our DFT code (5 atoms): 21 s on 8 vCPUs (AMD EPYC).", "HSE06 single point of a reference in our DFT code, 2 runs (1 to 2 atoms): 19 to 30 s each on 8 vCPUs (AMD EPYC).", "r²SCAN single point, with a search for lower states, in our DFT code, 2 runs (60 atoms): 29 to 39 s each on 8 vCPUs (AMD EPYC).", "r²SCAN single point of a reference in our DFT code, 2 runs (1 to 2 atoms): 2 to 5 s each on 8 vCPUs (AMD EPYC)."]}